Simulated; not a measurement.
{"formula": "C4H8AsOPS2", "space_group": "P-1", "property": "orbital make-up of the electronic states", "method": {"name": "r²SCAN+rVV10, with Löwdin's projections of the states", "program": "our DFT code", "known_error": "In our tests on 61 crystals, our DFT code and VASP agreed within 0.05 eV on a centre and 1 point on a share nine times in ten, but another choice of orbitals often changes a share by 10 to 60% of itself, and typically moves a centre by 0.1 eV, or by 0.3 for an early metal's d and 0.7 for a metal's p."}, "notes": ["Our DFT code projects the states on free atoms' orbitals, made orthogonal by Löwdin's method, and our own script averages over energy, so counts and shares are approximate.", "A shell's centre is the mean energy of the middle 80% of its filled states, over all its element's atoms, and its marks are the means around their 10% and 90% points. Its count includes its share of the bonds, so a formally empty shell has one too.", "What a shell has below the lowest energy that is counted, as in the 2s bands of N, O and F, is left out, so its count can be short.", "Energies are from the valence-band top, and states are counted down to −12 eV, or −17 for As 4s. A shell may have gaps between its marks, so its centre is a mean and needn't be a level. Weight in a distant band can pull a mark far out, and the centre too.", "The shares of the highest filled and the lowest empty state are means over any states that are degenerate with them. Those within 0.3 eV can differ, since a flatter band nearby can outweigh that state.", "The rest of the states lies in shells that aren't named, such as most elements' outer s, or in no orbital, as between the atoms.", "The remaining notes are on the crystal's structure and ground state.", "In a crystal of molecules, the gap in r²SCAN+rVV10 was typically 35 to 45% narrower than by G₀W₀ in our tests."], "structure": {"cell": {"a": 6.475, "b": 6.742, "c": 10.326, "alpha": 72.2, "beta": 78.77, "gamma": 63.04}, "sites": [["C", "2i", 0.024, 0.3492, 0.3647], ["C", "2i", 0.1772, 0.2112, 0.8421], ["C", "2i", 0.1843, 0.6707, 0.5453], ["C", "2i", 0.4255, 0.1296, 0.7814], ["H", "2i", 0.0907, 0.4477, 0.3977], ["H", "2i", 0.0755, 0.1581, 0.798], ["H", "2i", 0.1316, 0.7822, 0.4443], ["H", "2i", 0.1662, 0.1787, 0.3685], ["H", "2i", 0.1726, 0.1404, 0.9526], ["H", "2i", 0.317, 0.5047, 0.5311], ["H", "2i", 0.4342, 0.168, 0.6703], ["H", "2i", 0.5203, 0.9443, 0.8213], ["As", "2i", 0.3324, 0.6084, 0.8378], ["P", "2i", 0.0294, 0.5209, 0.8154], ["O", "2i", 0.1907, 0.3947, 0.0971], ["S", "2i", 0.3161, 0.8048, 0.6135], ["S", "2i", 0.407, 0.7516, 0.1667]], "relaxed_in": "r²SCAN+rVV10", "starting_structure": "a measured one from the Crystallography Open Database"}, "values": {"filled_shells": {"C 2p": {"electrons_per_atom": 3.1, "centre_eV": -5.26, "lower_mark_eV": -8.1, "upper_mark_eV": -2.4}, "H 1s": {"electrons_per_atom": 0.6, "centre_eV": -5.47, "lower_mark_eV": -9.4, "upper_mark_eV": -2.7}, "As 4s": {"electrons_per_atom": 1.8, "centre_eV": -9.46, "lower_mark_eV": -13.9, "upper_mark_eV": -2.0}, "As 4p": {"electrons_per_atom": 2.7, "centre_eV": -2.63, "lower_mark_eV": -6.8, "upper_mark_eV": -0.8}, "P 3p": {"electrons_per_atom": 1.9, "centre_eV": -4.84, "lower_mark_eV": -8.9, "upper_mark_eV": -2.2}, "O 2p": {"electrons_per_atom": 4.9, "centre_eV": -2.88, "lower_mark_eV": -5.6, "upper_mark_eV": -1.0}, "S 3p": {"electrons_per_atom": 4.2, "centre_eV": -2.04, "lower_mark_eV": -5.7, "upper_mark_eV": -0.2}}, "shares_within_0.3_eV_of_the_valence_band_top_percent": {"S 3p": 84, "H 1s": 5, "C 2p": 4, "As 4p": 2, "O 2p": 2, "As 4s": 1, "the rest": 2}, "shares_within_0.3_eV_of_the_conduction_band_bottom_percent": {"As 4p": 33, "S 3p": 29, "P 3p": 8, "C 2p": 4, "As 4s": 4, "H 1s": 3, "O 2p": 2, "the rest": 18}, "shares_of_the_highest_filled_state_percent": {"S 3p": 80, "C 2p": 5, "As 4p": 4, "H 1s": 4, "O 2p": 2, "As 4s": 1, "P 3p": 1, "the rest": 2}, "shares_of_the_lowest_empty_state_percent": {"As 4p": 33, "S 3p": 28, "P 3p": 8, "As 4s": 4, "C 2p": 4, "H 1s": 3, "O 2p": 1, "the rest": 19}}, "ground_state": {"method": "r²SCAN+rVV10", "program": "our DFT code", "energy_above_hull_meV_per_atom": 98, "magnetic_order": "none"}, "run_times": {"this_property": ["Our DFT code, r²SCAN+rVV10 single point with density of states (34 atoms, 75 k-points, 600-point k-mesh for the density of states): 46 s on 16 vCPUs (AMD EPYC)."]}}